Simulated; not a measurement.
{"formula": "CaTi4Te8", "space_group": "R-3m", "property": "band gap", "method": {"name": "HSE06, without phonons or spin–orbit coupling", "program": "dft", "known_error": "In our tests HSE06 left no gap in two magnets that are measured to have one of about 1 eV or more."}, "notes": ["The calculation keeps the crystal's symmetry, so it could miss a gap that needs orbitals or charges to order, or atoms to pair.", "The remaining notes are on the crystal's structure and ground state.", "r²SCAN+rVV10 can give a metal moments that are too large, or that the real one lacks, and can choose the wrong order."], "caution": "Some of these results are doubtful; see the notes after them.", "values": {"band_gap_eV": 0.0, "sizes_of_the_largest_moments_within_atomic_spheres_μB": {"Ti": 0.78}}, "structure": {"cell": {"a": 7.739, "c": 22.229}, "sites": [["Ca", "3a", 0, 0, 0], ["Ti", "3b", 0, 0, 0.5], ["Ti", "9d", 0.5, 0, 0.5], ["Te", "6c", 0, 0, 0.2419], ["Te", "18h", 0.1632, 0.8368, 0.5752]], "relaxed_in": "r²SCAN+rVV10", "starting_structure": "a guess, made by putting other elements into another crystal's structure, and relaxing or resizing it with learned potentials"}, "ground_state": {"method": "r²SCAN+rVV10", "program": "dft", "energy_above_hull_meV_per_atom": 56, "band_gap_eV": 0.0, "band_gap_with_spin_orbit_eV": 0.0, "magnetic_order": "antiferromagnetic", "kind_of_order_is_decided_in_this_method": false}, "notes_on_the_results": {"notes": ["HSE06's state is the lower of two that were found with the d or f orbitals filled differently, by 19 meV per atom.", "The remaining notes are on the crystal's structure and ground state.", "The magnetic order is undecided, since the lowest states are too close to rank with confidence."]}, "run_times": {"this_property": ["HSE06 single point with band energies (26 atoms, 16 k-points, bands at 6 k-points, spin-polarised): 36 min on 32 vCPUs (AMD EPYC).", "PBEsol+U single point, 7 runs (26 atoms, 4 k-points, spin-polarised): 25 s to 15 min each on 4 vCPUs (AMD EPYC), summing to 23 min.", "PBEsol+U search for the lowest filling of the orbitals (26 atoms, 4 k-points, spin-polarised, light settings): 15 min on 4 vCPUs (AMD EPYC).", "PBEsol+U single point, 2 runs (26 atoms, 4 k-points, spin-polarised): 12 to 72 s each on 4 vCPUs (AMD EPYC).", "HSE06 single point with band energies (26 atoms, 16 k-points, bands at 6 k-points, spin-polarised): 2.6 min on 32 vCPUs (AMD EPYC).", "Together these used 23 vCPU-hours."]}}